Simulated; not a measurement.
{"property": "capture of carriers at a defect's level", "host": "hafnon, HfSiO₄", "formula": "HfSiO4", "space_group": "I4_1/amd", "defect": "a vacancy of Si", "symbol": "v_Si", "level": "(0/-1)", "series": ["Capture at the levels of v_Si in hafnon, HfSiO₄", "Capture at the (0/-1) level of v_Si in hafnon, HfSiO₄, alone and with a neighbouring defect", "Capture at the (0/-1) level of defects on a site of Si in hafnon, HfSiO₄", "Capture at the (0/-1) level of a vacancy on a cation's site, in several hosts"], "method": "Every value is calculated by DFT, and not measured, in our plane-wave PAW DFT code. Each is under its method's name: the screened hybrid HSE06; DD-r²SCAN, which is r²SCAN with a share of 1/ε∞ = 0.269 of unscreened exact exchange; the middle-range hybrid HISS; or plain r²SCAN, whose gap is too narrow. The cell has 180 sites, on r²SCAN's lattice, with one mean-value k-point and smooth cutoffs centred on 510 eV (HSE06 and HISS) and 540 eV (DD-r²SCAN and r²SCAN). Each charge's start came from a search of many sites, shapes and spins in r²SCAN and HSE06, on an earlier build. HSE06 relaxed those starts. To find two states that a downhill path joins, one charge's structure is then given the other charge and relaxed. Each method relaxed both states at those spins, and followed each along the line through the minima, with closed shells kept unpolarised. Lower electronic states were searched for at both minima's structures, and not at the other points. The points take a looser SCF tolerance than the default, which moved a test's energy by under 0.2 meV. Where the carrier leaves its orbital on the defect, the difference of the two curves is extended as a straight line. Levels have Kumagai and Oba's correction (Phys. Rev. B 89, 195205), and count from that method's own band edges. The ions beyond the cell are added, as a second vibration that a point charge displaces, to the relaxation energies, Huang–Rhys factors, light, barriers and cross-sections. Cross-sections follow Alkauskas, Yan and Van de Walle (Phys. Rev. B 90, 075202), on each method's anharmonic curves. All take HSE06's electron–phonon coupling with the bands within 26 meV of the edge, uncorrected for the cell's charge, and a point charge's Sommerfeld factor at HSE06's harmonic mean mass. That analysis is by our own code. There is no spin–orbit coupling, dispersion term, vibrational entropy or narrowing of the gap by vibrations.", "lab_check": {"result": "This kind missed most of the marks that were set before it was compared with measurements. Only its levels passed. The figures are HSE06's, mostly for Si, Ge and GaN, and no gate oxide or silicon nitride was checked.", "levels": "Passed in HSE06 and DD-r²SCAN, and missed in the other two. 55 of 57 were found, and missed by 0.13 eV on average (10% of the gap), and by up to 0.67. DD-r²SCAN's missed by 0.13, HISS's by 0.18 and r²SCAN's by 0.28. Differences within a host missed by 0.14 eV, which is 90% of their mean size, though those over 0.2 eV had the right sign in 93% of pairs. The only three in oxides (Ga₂O₃ and ZnO) were all about 0.4 eV too shallow (34 to 71% of their depth). HSE06's gaps of GaN and AlN are 8% too narrow, and the other hybrids' 5 to 16% too wide. Oxides' gaps may be further off.", "relaxation_energies": "Missed. 20 were too large by 0.17 eV on average (53% of the measured mean), as an offset and not a factor, and the other hybrids' were larger still. In GaN about 0.07 eV of that comes from how the measured ones are defined. Changes within a host were good to 28%, and those over 0.1 eV had the right sign in 96% of pairs. Ten phonon energies were 37% too low, largely as they leave out the ions beyond the cell.", "light": "Missed. All 16 energies were too low, by 0.45 eV on average (17%; DD-r²SCAN's missed by 12% and HISS's by 11%) and by up to 1.3 in ZnO, though changes over 0.2 eV within a host all had the right sign. Ten widths in GaN were within 11% on average, but their order was unreliable.", "cross_sections": "Missed badly. 30 of 44 got a value. The 16 that release under three times their relaxation energy were off by a median factor of 10, and by up to 10⁵. The other 14 were off by a median factor of about 6,000, and by up to 10¹⁰ or more, nearly all too low, as were all 7 at attractive centres.", "barriers": "Missed. The cross-sections' own had a value for only 11, which missed by 0.02 eV on average, or as much as their size. Of the 16 classical barriers on the curves, 8 were under 0.1 eV, and the rest were 0.12 to 2.3 eV. So a high barrier or a small cross-section here doesn't show that the real capture is slow."}, "known_error": "A random sample, of 69 levels of 25 defects, was repeated in HSE06 in a cell about twice as large, at one k-point. In gaps over 2 eV the levels moved by 0.3% of the gap on average, the relaxation energies by 1.5% of their mean and the barriers by 5% of theirs. In narrower gaps those were 1.3%, 7% and 27%, the last mostly in a few cases. Cross-sections typically moved under twofold, but at worst by over 10⁵ (in Ge). By the later, fuller set of those repeats, about one in nine distances between the minima, and one in seven Huang–Rhys factors, moved by 10% or more. Searching 26 crossings in all coordinates changed their barriers by about 20% of their mean, and lowered 5 by over 0.1 eV. In a small cell, VASP's HSE06 repeated 172 sums of the two relaxation energies to 0.3% of their mean in the wider gaps, and to 0.5% in the narrower. In one more it ended in another electronic state, and was 55% higher. A barrier that rests on an extended curve is rough. Searching 61 defects again, with three times the random moves, found a lower state at 7 of their 183 stable charges (4%).", "definitions": "Q is the mass-weighted distance along the straight line from the higher charge's minimum (x = 0) to the lower's (x = 1). A charge's relaxation energy is its energy at the other's structure above its own minimum. Its phonon energy is from the cell's curvature along Q about that minimum, and its Huang–Rhys factor counts the phonons in its relaxation. A barrier on the curves is the least classical energy at which the two states meet, with the carrier at its band's edge. Tunnelling or a crossing off the line can make a real activation energy far lower, and a repulsive centre's field adds to it. Marcus's is (released − λ)²/4λ, for the mean relaxation energy λ, where the two are within twofold. A capture is inverted if it releases more than the final charge's relaxation energy. Light's energies are vertical ones, between the level and that band's edge. They're given where they lie in the gap and both charges keep the carrier on the defect, and don't show that it glows. A width is at half height, for a Gaussian. It takes one vibration along the line for all those in the cell, and so is narrower than they would give wherever soft and stiff ones both take part. A cross-section is for direct capture by many phonons alone, into one final structure, and is the coefficient over √(3kT/m), with the density-of-states mass. It leaves out capture through excited or hydrogen-like states, other vibrations, Auger capture and light, so a real one can be far larger. The carrier is taken to be in its band, though many oxides trap holes by themselves. A host's atom between the sites, with an empty site beside it, has sometimes just swung aside by about 1 Å, with its bonds whole. A small v is a vacancy.", "notes_with_values_in_HSE06_unless_they_name_another_method": ["Some of these results are doubtful; see the notes after them."], "band_gap_eV": {"HSE06": 7.24, "DD-r²SCAN": 8.59, "HISS": 8.21, "r²SCAN": 5.99}, "level_above_valence_band_eV": {"HSE06": 2.3, "DD-r²SCAN": 3.02, "HISS": 2.84, "r²SCAN": 1.63}, "distance_between_the_minima_u½Å": {"HSE06": 3.19, "DD-r²SCAN": 3.22, "HISS": 3.28, "r²SCAN": 3.3}, "longest_move_of_an_atom_Å": {"HSE06": 0.31, "DD-r²SCAN": 0.32, "HISS": 0.33, "r²SCAN": 0.49}, "part_of_each_relaxation_energy_from_ions_beyond_the_cell_eV": 0.31, "states": [{"charge": 0, "net_spin_μB": 2, "structure_in_HSE06": "One O lies between the sites, with 1 O at 1.19 Å. A 3-fold site of O is empty, 1.25 Å from the O.", "relaxation_energy_eV": {"HSE06": 1.31, "DD-r²SCAN": 1.45, "HISS": 1.53, "r²SCAN": 1.11}, "phonon_energy_meV": {"HSE06": 28, "DD-r²SCAN": 30, "HISS": 29, "r²SCAN": 29}, "Huang_Rhys_factor": {"HSE06": 38.0, "DD-r²SCAN": 42.0, "HISS": 45.0, "r²SCAN": 31.0}}, {"charge": -1, "net_spin_μB": 1, "structure_in_HSE06": "One O lies between the sites, with 1 O at 1.30 Å. A 4-fold site of Si is empty, 1.13 Å from the O. A 3-fold site of O is empty, 1.37 Å from the O. The two empty sites are 1.62 Å apart.", "relaxation_energy_eV": {"HSE06": 1.6, "DD-r²SCAN": 1.71, "HISS": 1.77, "r²SCAN": 1.52}, "phonon_energy_meV": {"HSE06": 35, "DD-r²SCAN": 36, "HISS": 36, "r²SCAN": 30}, "Huang_Rhys_factor": {"HSE06": 41.0, "DD-r²SCAN": 43.0, "HISS": 44.0, "r²SCAN": 43.0}}], "electron_capture": {"reaction": "v_Si(0) + e⁻ → v_Si(-1)", "centre": "neutral", "energy_released_eV": {"HSE06": 4.94, "DD-r²SCAN": 5.57, "HISS": 5.37, "r²SCAN": 4.37}, "barrier_rests_on_an_extended_curve_in": "DD-r²SCAN, HISS and r²SCAN", "Marcus's_barrier_eV": {"HSE06": 2.1, "DD-r²SCAN": "over 2.5", "HISS": 2.09, "r²SCAN": 1.78}, "emitted_light_eV": {"HSE06": 3.35, "DD-r²SCAN": 3.86, "HISS": 3.59, "r²SCAN": 2.85}, "its_width_at_0_K_eV": {"HSE06": 0.62, "DD-r²SCAN": 0.64, "HISS": 0.64, "r²SCAN": 0.63}, "absorbed_light_that_frees_the_carrier_eV": {"HSE06": 6.25, "DD-r²SCAN": 7.01, "HISS": 6.9, "r²SCAN": 5.47}, "doubts_on_the_cross_section": "In HSE06 the capture releases over three times its relaxation energy, where one vibration gives far too little, and other routes usually take over.", "direct_multiphonon_cross_section_at_300_K_cm²": {"HSE06": "under 1e-24", "DD-r²SCAN": "under 1e-24", "HISS": "under 1e-24"}, "in_HSE06": {"coupling_eV_per_u½Å": 0.021, "coupling_taken_at": "v_Si(-1)", "Sommerfeld_factor_at_300_K": 1.0}}, "hole_capture": {"reaction": "v_Si(-1) + h⁺ → v_Si(0)", "centre": "attractive", "energy_released_eV": {"HSE06": 2.3, "DD-r²SCAN": 3.02, "HISS": 2.84, "r²SCAN": 1.63}, "barrier_rests_on_an_extended_curve_in": "HSE06, DD-r²SCAN, HISS and r²SCAN", "Marcus's_barrier_eV": {"HSE06": 0.12, "DD-r²SCAN": 0.33, "HISS": 0.21, "r²SCAN": 0.02}, "emitted_light_eV": {"HSE06": 0.99, "DD-r²SCAN": 1.57, "HISS": 1.31, "r²SCAN": 0.52}, "its_width_at_0_K_eV": {"HSE06": 0.53, "DD-r²SCAN": 0.56, "HISS": 0.58}, "absorbed_light_that_frees_the_carrier_eV": {"HSE06": 3.9, "DD-r²SCAN": 4.72, "HISS": 4.61, "r²SCAN": 3.14}, "doubts_on_the_cross_section": "An attractive centre often captures much faster through its hydrogen-like states.", "direct_multiphonon_cross_section_at_300_K_cm²": {"HSE06": 1.5e-16, "DD-r²SCAN": 9e-20, "HISS": 5.5e-18}, "its_range_among_the_hybrids_in_decades": 3.2, "in_HSE06": {"coupling_eV_per_u½Å": 0.0068, "coupling_taken_at": "v_Si(0)", "Sommerfeld_factor_at_300_K": 21.0, "coefficient_at_300_K_cm³_per_s": 9.2e-10, "cross_section_cm²": {"150 K": 1.2e-16, "450 K": 2.5e-16}, "its_activation_energy_near_300_K_eV": 0.03}}, "agreement_between_methods": {"the_level_lies": {"in the gap's lower half": "HSE06, DD-r²SCAN, HISS and r²SCAN"}, "the_lower_barrier_on_the_curves_is": {"the hole's": "HSE06, DD-r²SCAN, HISS and r²SCAN"}, "the_electron's_capture_is": {"inverted": "HSE06, DD-r²SCAN, HISS and r²SCAN"}, "the_hole's_capture_is": {"inverted": "HSE06, DD-r²SCAN, HISS and r²SCAN"}, "range_of_λ_among_the_hybrids_as_percent_of_its_mean": 13}, "atoms_in_HSE06": {"orbital_that_takes_the_carrier": "By Löwdin's projections at x = 0.5 and one k-point, which can make like atoms differ, it has 56% on O1 (mostly p) and 28% on O2 (mostly p), and 1% on the half of the atoms that is furthest from the defect.", "bonds_and_near_distances_that_change_most_Å_from_0_to_-1": ["Hf4–O2 2.646 → 2.310", "Hf3–O2 2.399 → 2.175", "O11–Hf4 2.281 → 2.398", "O2–O1 1.186 → 1.300", "Hf4–O10 2.276 → 2.379", "O9–Hf3 2.017 → 2.085"], "columns": "atom | place at x = 0, in Å from the defect's middle | move to x = 1, in Å | moments at x = 0 and 1, in μB | Bader charges likewise", "nearest_atoms": ["O1 | 0.33 -0.24 -0.48 | 0.17 0.02 -0.04 | 1.03 0.63 | 0.07 -0.23", "O2 | 0.84 -0.85 -1.35 | 0.07 0.11 -0.28 | 0.76 0.27 | -0.17 -0.56", "O3 | -0.33 1.08 2.61 | 0.01 -0.01 -0.01 | 0.00 0.00 | -1.55 -1.55", "Hf1 | -0.34 2.50 0.89 | 0.01 -0.04 -0.02 | 0.00 0.00 | 2.82 2.82", "O4 | -0.36 -2.19 0.73 | 0.01 -0.02 -0.01 | 0.05 0.03 | -1.25 -1.24", "Hf2 | -0.34 -1.17 2.42 | 0.01 0.00 -0.04 | 0.00 0.00 | 2.80 2.80", "O5 | -1.59 -0.97 -1.92 | -0.03 -0.02 0.06 | 0.02 0.00 | -1.26 -1.24", "O6 | 0.88 2.31 -0.98 | 0.01 0.06 -0.01 | 0.02 0.02 | -1.53 -1.53", "O7 | 3.01 0.23 -0.20 | 0.07 0.01 0.01 | 0.00 0.00 | -1.54 -1.53", "O8 | -1.51 2.25 -0.97 | 0.00 0.03 0.00 | 0.00 0.00 | -1.53 -1.54", "Hf3 | 3.12 -0.98 -2.09 | -0.09 0.00 0.00 | 0.03 0.01 | 2.82 2.82", "Hf4 | -0.54 -0.98 -3.60 | 0.06 0.02 0.14 | 0.02 0.01 | 2.81 2.82", "O9 | 5.10 -0.99 -1.69 | -0.03 0.00 0.00 | 0.00 0.00 | -1.51 -1.53", "O10 | -0.35 0.24 -5.51 | 0.02 0.01 0.01 | 0.00 0.00 | -1.54 -1.55", "O11 | -0.36 -2.20 -5.52 | 0.01 -0.01 0.01 | 0.00 0.00 | -1.54 -1.55"]}, "curves_in_HSE06": {"columns": "x | Q in u½Å | the cell's energy in eV above its own minimum, of v_Si(0) | of v_Si(-1). Brackets mark a point that the curve leaves out, as one charge's electrons are changing their state there or before it, and a dash one that wasn't obtained.", "points": ["-1.86 | -5.94 | 2.605 | (6.658)", "-1.30 | -4.15 | 1.365 | 5.054", "-0.81 | -2.57 | 0.571 | 3.550", "-0.37 | -1.18 | 0.130 | 2.259", "0.00 | 0.00 | 0.000 | 1.291", "0.25 | 0.80 | 0.063 | 0.756", "0.50 | 1.60 | 0.255 | 0.347", "0.75 | 2.39 | 0.572 | 0.089", "1.00 | 3.19 | 1.001 | 0.000", "1.32 | 4.20 | (1.651) | 0.149", "1.63 | 5.20 | – | 0.607", "1.95 | 6.23 | – | 1.404", "2.29 | 7.30 | – | 2.601"]}, "host_crystal": {"primitive_cell_Å": ["3.2906 3.2906 2.9854", "-3.2906 -3.2906 2.9854", "3.2906 -3.2906 -2.9854"], "supercell_matrix": [[3, 1, 1], [-1, 0, 2], [-2, -3, -2]], "nearest_image_Å": 13.7, "means_over_directions_in_r²SCAN": {"optical_permittivity": 3.72, "static_permittivity": 11.6, "mean_longitudinal_optical_phonon_meV": 95}, "masses_of_one_band_and_valley_in_HSE06": {"electron": {"density_of_states": 6.1, "harmonic_mean": 2.6}, "hole": {"density_of_states": 3.6, "harmonic_mean": 2.3}}}, "notes_on_the_results": {"notes_with_values_in_HSE06_unless_they_name_another_method": ["The search for starts, in HSE06 or r²SCAN, met a state well under its own lowest v_Si(0), at this charge or another, in which the host had rearranged further or another defect had formed. That state wasn't taken as a start.", "In r²SCAN an atom ended over 0.25 Å from its start, so the values are for another structure than HSE06's."]}, "run_times": ["HSE06 relaxation and search for lower electronic states in our DFT code, 3 runs (179 atoms): 32 to 43 s each on one H200.", "HSE06 in our DFT code: both charges' relaxations, the points of both curves, and the searches for lower electronic states (179 atoms): 315 s on one H200.", "HSE06 relaxation of the perfect supercell, and band edges in the primitive cell, in our DFT code (180 atoms): 23 s on one H200.", "HSE06 electron–phonon couplings with the band edges in our DFT code (179 atoms): 324 s on one H200.", "DD-r²SCAN in our DFT code: both charges' relaxations, the points of both curves, and the searches for lower electronic states (179 atoms): 480 s on one H200.", "DD-r²SCAN relaxation of the perfect supercell, and band edges in the primitive cell, in our DFT code (180 atoms): 21 s on one H200.", "HISS in our DFT code: both charges' relaxations, the points of both curves, and the searches for lower electronic states (179 atoms): 443 s on one H200.", "HISS relaxation of the perfect supercell, and band edges in the primitive cell, in our DFT code (180 atoms): 57 s on one H200.", "r²SCAN in our DFT code: both charges' relaxations, the points of both curves, and the searches for lower electronic states (179 atoms): 1,362 s on 32 vCPUs (AMD EPYC).", "r²SCAN relaxation of the perfect supercell, and band edges in the primitive cell, in our DFT code (180 atoms): 29 s on 32 vCPUs (AMD EPYC)."]}